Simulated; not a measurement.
{"formula": "TbPd2Ga", "space_group": "Pnma", "property": "optical response and colour of a metal", "method": {"name": "r²SCAN", "program": "our DFT code", "known_error": "In our tests on 21 metals, its reflectance near 633 nm missed the measured one by 4 percentage points in the median, but by 19 to 28 in copper, TiN and AuAl₂, and in an earlier test by 38 in VN."}, "notes": ["The spectrum is that of independent particles, without local fields or spin–orbit coupling. The free electrons' damping isn't calculated, but taken as 0.1 eV. The transitions between bands are smeared by 0.1 eV, and their lifetimes, which would smooth peaks and dips, are left out.", "A reflectance is a flat surface's at normal incidence, and the colour is that of its mirror reflection in daylight. They and ε are means over polarisations. The film is free-standing and has that mean ε, and the sunlight is AM1.5G. The sphere is far smaller than the wavelength, and a value for a range is a mean over photon energy.", "The 4f electrons of Tb are held in the core, so every transition from or to them is missing.", "The lowest plasmon is taken as the first energy at which ε₁ rises through zero with an ε₂ under 2, or under 5 if that zero is sharp. The strongest peak of energy loss can lie far higher. Over 8 eV ε₁ often grazes zero, so the plasmon can be many eV wide, and another zero could have counted. Its energy hasn't been tested against measurement.", "The remaining notes are on the crystal's structure and ground state.", "Tb is calculated as trivalent, with its 4f electrons held in the core, so their moment and levels are left out. Its PAW file is pslibrary's, regenerated with an added f projector that was set by agreement with VASP."], "structure": {"cell": {"a": 7.351, "b": 7.094, "c": 5.586}, "sites": [["Tb", "4c", 0.0305, 0.25, 0.1457], ["Pd", "8d", 0.1818, 0.0519, 0.5887], ["Ga", "4c", 0.383, 0.25, 0.8559]], "relaxed_in": "r²SCAN", "starting_structure": "a calculated one from the Materials Project"}, "values": {"unscreened_plasma_energy_of_free_electrons_eV": 3.5, "least_unscreened_plasma_energy_over_polarisations_eV": 2.94, "polarisation_of_plasmon_and_onset": "along b", "lowest_plasmon_eV": 12.68, "interband_onset_eV": null, "reflectance_percent": {"450 nm": 50, "550 nm": 51, "633 nm": 55, "650 nm": 55}, "permittivity_at_633_nm": {"ε1": -2.3, "ε2": 20}, "interband_ε2": {"0.5 eV": 58, "0.75 eV": 35, "1 eV": 33, "1.25 eV": 26, "1.5 eV": 23, "2 eV": 19, "3 eV": 12, "5 eV": 5.6}, "plasmonic_quality_−ε1/ε2_at_633_nm": 0.11, "colour_CIELAB": {"L*": 77, "a*": 3, "b*": 2, "C*": 3}, "sunlight_absorbed_by_an_opaque_piece_percent": 43, "daylight_through_a_10_nm_film_percent": 28, "width_of_hyperbolic_range_eV": 0.0, "absorption_of_a_small_sphere_in_water_um2_per_um3": {"400 to 700 nm": 17, "700 to 1350 nm": 5.6}, "mean_interband_ε2_from_800_to_2500_nm": 32}, "ground_state": {"method": "r²SCAN", "program": "our DFT code", "energy_above_hull_meV_per_atom": 0, "magnetic_order_without_4f_moments": "none"}, "notes_on_the_results": {"notes": ["The free electrons' plasma energy is 3.50 eV (3.2 along a, 4.2 along b and 2.9 along c). The plasmon is given for light polarised along b, where the crystal conducts best. That polarisation's ε₁ first rises through zero at 1.98 eV, but with an ε₂ of 12 that is too damped to count as a plasmon. The lowest zero that is sharp, or has little loss, is the plasmon at 12.68 eV.", "For light polarised along b, the ε₂ of the transitions between bands is already over 1 at 0.3 eV, the lowest energy that is looked at, so no onset is given. A clear window, in which it stays under 1 just above the plasmon, is looked for only where the plasmon lies under 5 eV.", "At 633 nm, by axis, ε is −5.3 + 25i along a, −0.23 + 12i along b and −1.2 + 23i along c. Depending on the polarisation, it reflects 61% along a, 46% along b and 57% along c, a contrast of 15 points.", "The absorption of a small sphere of it in water has no strong, clear peak between 0.5 and 5 eV, but rises to 77 μm² per μm³ by 5 eV. The sphere's plasmon needs ε₁ near −3.5 and a small ε₂.", "From 5.52 eV to 6.60 eV, ε₁ is negative for one polarisation and positive for another, and that is the widest of several such stretches. But to count as hyperbolic it has to be larger in size than ε₂ in both, and no such range is 0.05 eV wide. Within that stretch it comes nearest at 5.76 eV, where ε is −2.1 + 4.9i along a, 0.31 + 4.6i along b and 0.78 + 5.7i along c."]}, "run_times": {"this_property": ["Our DFT code, r²SCAN single point with independent-particle optics (16 atoms, 210 k-points, 105-point k-mesh for the optics, 267 bands, k·p interpolation between the k-points): 5.3 min on 4 vCPUs (AMD EPYC)."]}}